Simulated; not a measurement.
{"formula": "LaRuSb3", "space_group": "Pbcm", "property": "relaxed structure and formation energy", "method": {"name": "r²SCAN+rVV10", "program": "dft"}, "notes": ["A learned potential took the relaxation's first steps, and DFT finished it. No distortion of lower symmetry was looked for, except any that an order of spins or orbitals brings, so the crystal may be unstable against one.", "The values with spin–orbit coupling rest on a further run, with no atom moved. All the others leave it out.", "The hull is built from a list of measured and predicted phases of these elements, in the same method. Most of those were relaxed by a learned potential and then loosely by DFT, which in a few left the potential's cell as it was.", "In our tests the cohesive energies of 22 transition metals missed by 0.4 eV per atom on average, and a compound carries its elements' errors in proportion.", "The states at the Fermi level are averaged over about 0.1 eV.", "A label such as Sb1 counts that element's sites, in the structure's order.", "The formation energy is relative to double hcp La, hcp Ru and rhombohedral Sb.", "Our list of phases has no other structure of this formula, so none was compared."], "values": {"formation_energy_eV_per_atom": -0.715, "energy_above_hull_meV_per_atom": 70, "cohesive_energy_eV_per_atom": 4.58, "band_gap_eV": 0.0, "states_at_fermi_level_per_eV_per_atom": 0.5, "unenhanced_sommerfeld_coefficient_mJ_per_K2_per_mol_of_atoms": 1.17, "density_g_per_cm3": 8.09, "volume_Å3_per_atom": 24.84, "magnetic_order": "none", "formation_energy_with_spin_orbit_eV_per_atom": -0.715, "band_gap_with_spin_orbit_eV": 0.0, "states_at_fermi_level_with_spin_orbit_per_eV_per_atom": 0.48, "dimensions_of_bonding": 3, "is_polar": false, "nearest_neighbours_Å": {"Ru–Sb": 2.69, "Sb–Sb": 3.04, "La–Sb": 3.28}, "neighbours": {"La": "9 Sb at 3.28 to 3.40 Å and 2 Ru at 3.50 Å", "Ru": "6 Sb at 2.69 Å, 2 Ru at 3.04 Å and 2 La at 3.50 Å", "Sb1": "4 Sb (2 at 3.04 and 2 at 3.09 Å) and 4 La (2 at 3.36 and 2 at 3.39 Å)", "Sb2": "2 Ru at 2.69 Å (69° apart), 1 Sb at 3.13 Å and 4 La (1 at 3.28, 2 at 3.29 and 1 at 3.40 Å)", "Sb3": "4 Ru at 2.69 Å, 1 Sb at 3.13 Å and 1 La at 3.31 Å"}, "lowest_mixture_of_other_formulas": [{"formula": "RuSb2", "space_group": "Pnnm", "share_of_atoms": 0.6, "formation_energy_eV_per_atom": -0.296, "structure_is_from": "the Materials Project"}, {"formula": "LaSb", "space_group": "Fm-3m", "share_of_atoms": 0.4, "formation_energy_eV_per_atom": -1.52, "structure_is_from": "the Materials Project"}], "energy_above_that_mixture_meV_per_atom": 70}, "structure": {"cell": {"a": 13.189, "b": 6.19, "c": 6.085}, "sites": [["La", "4d", 0.196, 0.0033, 0.25], ["Ru", "4c", 0.4053, 0.25, 0], ["Sb", "4c", 0.0009, 0.25, 0], ["Sb", "4d", 0.2906, 0.5135, 0.25], ["Sb", "4d", 0.4426, 0.9009, 0.25]], "relaxed_in": "r²SCAN+rVV10", "before_relaxation": {"source": "a calculated one from the Open Quantum Materials Database", "space_group": "Pbcm", "cell": {"a": 13.204, "b": 6.246, "c": 6.126}, "sites": [["La", "4d", 0.1964, 0.0036, 0.25], ["Ru", "4c", 0.4034, 0.25, 0], ["Sb", "4c", 0.0012, 0.25, 0], ["Sb", "4d", 0.2886, 0.5142, 0.25], ["Sb", "4d", 0.4426, 0.901, 0.25]]}}, "notes_on_the_results": {"notes": ["No lower state came from starting with parallel or opposed spins."], "on_the_method": {"known_error": "On compounds with a large volume per atom in our tests, it missed measured formation enthalpies by 0.06 eV per atom and volumes by 1.7% on average. Its competing phases and elements may have used any of our builds. Put on one zero, their energies agreed within 0.13 meV per atom in nine of ten, but about one magnetic run in fifty ended in another state."}}, "run_times": {"relaxation_and_ground_state": ["The learned potential PET-MAD, first guess at the structure, which DFT may not use (20 atoms): 17 s on 4 vCPUs (Intel Xeon).", "r²SCAN+rVV10 single point (20 atoms, 18 k-points, spin-polarised): 31 s on 4 vCPUs (Intel Xeon).", "r²SCAN+rVV10 single point, 10 runs: from 8 s (20 atoms, 64 k-points, light settings) to 33 s (20 atoms, 64 k-points, spin-polarised, light settings) on 16 vCPUs, summing to 2.9 min.", "r²SCAN+rVV10 relaxation, 2 runs (20 atoms): 19 s (72 k-points, 8 steps) and 50 s (196 k-points, 6 steps) on 16 vCPUs.", "r²SCAN+rVV10 single point with band energies (20 atoms, 100 k-points, bands at 106 k-points): 39 s on 16 vCPUs (Intel Xeon).", "r²SCAN+rVV10 single point with density of states (20 atoms, 75 k-points, 600-point k-mesh for the density of states): 18 s on 16 vCPUs (AMD EPYC).", "r²SCAN+rVV10+SOC single point with density of states (20 atoms, 75 k-points, 600-point k-mesh for the density of states): 2.4 min on 16 vCPUs (Intel Xeon).", "Together these used 2.0 vCPU-hours."]}}